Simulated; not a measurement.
{"formula": "CaTe", "space_group": "Pm-3m", "property": "refractive index and optical absorption", "method": {"name": "r²SCAN+rVV10 by independent particles, moved to HSE06's gap, without excitons, local fields, phonons or spin–orbit coupling", "program": "dft", "known_error": "In our tests on 54 crystals with direct gaps over 1.2 eV, it missed the refractive index measured below the gap by 3% on average, while Abbe numbers were about a quarter too high, and absorption near the edge was often only half the measured."}, "notes": ["The remaining notes are on the crystal's structure and ground state.", "A real form can lie above another if it is made at high pressure or temperature. DFT can also misrank two forms, as r²SCAN puts rutile above anatase, and hcp Co above bcc.", "The ground state's two gaps alone don't show whether spin–orbit coupling has inverted the bands."], "caution": "Some of these results are doubtful; see the notes after them.", "values": {"refractive_index_at_long_wavelengths": 2.85, "electronic_permittivity": 8.13, "refractive_index_at_589_nm": 3.51, "abbe_number": null, "onset_of_direct_absorption_at_1_per_μm_eV": 2.13, "onset_above_band_gap_eV": 1.77, "onset_of_direct_absorption_at_10_per_μm_eV": 2.31, "direct_absorption_at_589_nm_per_μm": 0.21, "efficiency_of_an_ideal_solar_cell_0.5_μm_thick_by_direct_absorption_percent": 1.3}, "structure": {"cell": {"a": 3.897}, "sites": [["Ca", "1a", 0, 0, 0], ["Te", "1b", 0.5, 0.5, 0.5]], "relaxed_in": "r²SCAN+rVV10", "starting_structure": "a calculated one from the Materials Project"}, "ground_state": {"method": "r²SCAN+rVV10", "program": "dft", "energy_above_hull_meV_per_atom": 348, "magnetic_order": "none"}, "notes_on_the_results": {"notes": ["Every transition is moved up by 0.18 eV, which makes the least direct gap 0.37 eV, as in HSE06. That is also its band gap.", "The transition across r²SCAN+rVV10's least direct gap, at M, is forbidden or nearly so: its Kane energy 2|p|²/m is under 0.01 eV. The first transition at that point whose mean Kane energy is 1 eV or more lies 2.46 eV higher.", "Direct absorption that is under 1 per μm, but can still matter in a thick piece, begins at the least direct gap of 0.37 eV.", "Up to 7 eV, the mean ε₂, smoothed by 0.1 eV, has peaks of 6.7 at 2.8 eV, 16 at 4.6 eV and 6.1 at 6.7 eV.", "Light of 589 nm lies above the direct gap, so the index there is the real part of a complex one, which we haven't tested and which can change fast with the wavelength. The index rises by 0.3441 from 656 to 486 nm, for an Abbe number of 7.3, which doesn't count, since the crystal absorbs at or near those wavelengths.", "Sunlight (AM1.5G) offers 67.4 mA/cm² above the band gap of 0.37 eV, of which a film 500 nm thick on a mirror, with no reflection at its front, absorbs 15.2. With only the radiative loss of a perfect absorber with that gap, a film's efficiency would be 1.3%. That is as uncertain as the absorption near the edge.", "The shift exceeds the gap that it corrects, so the strength of the absorption near the edge is uncertain. If p, d or f levels of Te form a band edge, spin–orbit coupling mixes them, which can brighten a weak or forbidden transition, though not one that parity forbids.", "Spin–orbit coupling may invert these bands, which would make this spectrum's edge false.", "The onsets share the error of HSE06's gap. In our tests on 27 semiconductors to which it gave under 1 eV, HSE06 missed the measured gap by 0.2 eV on average.", "The remaining notes are on the crystal's structure and ground state.", "The crystal lies 348 meV per atom above another structure of this formula, a measured one (COD 9008608) in space group Fm-3m.", "In r²SCAN+rVV10, a gap as narrow as this crystal's is often half the real one, or less."]}, "run_times": {"this_property": ["HSE06 single point (2 atoms, 256 k-points): 5 s on 16 vCPUs (AMD EPYC).", "HSE06 single point with band energies, 2 runs (2 atoms, 256 k-points, bands at 4 k-points): 6 to 10 s each on 16 vCPUs (AMD EPYC).", "r²SCAN+rVV10 single point with independent-particle optics, 2 runs (2 atoms, 9×9×9 k-mesh): 5 s (1 k-point for the optics, 9 empty bands) and 9 s (17 empty bands, k·p interpolation between the k-points) on 4 vCPUs (AMD EPYC).", "Together these used 6.5 vCPU-minutes."]}}